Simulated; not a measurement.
{"formula": "Cs2UCl6", "space_group": "P-3m1", "property": "magnetic ordering temperature, exchange couplings and magnons", "method": {"name": "r²SCAN+U (U = 1 eV on uranium) fit to collinear orders' energies, with a classical Monte Carlo", "program": "The DFT code and UppASD 6.0.2", "known_error": "Our tests had too few crystals with such spins to give its error."}, "notes": ["These values belong to the calculated collinear order, which may well not be the real one, and another order would have others.", "The couplings are from the energies of collinear orders, with the relaxed crystal held. 10 runs were made, in cells of up to 36 atoms. The k-meshes have 9 to 18 points.", "The Curie–Weiss temperature is much rougher than an ordering temperature, and can have the wrong sign where couplings compete.", "With the same couplings, quantum spins S would have mean-field and Curie–Weiss temperatures (S + 1)/S times as large as these classical ones.", "With a U the couplings and magnons may still be too strong. Classical spins order too low, which can hide that in the temperature.", "The remaining notes are on the crystal's structure and ground state.", "The ground state's moments on uranium are the spins alone, without the orbital moments that spin–orbit coupling brings. The real moments on uranium, and their order, may be quite different, or they may vanish.", "In our tests on UO₂, CeO₂ and CeF₃, the gap in r²SCAN+U was about 1 to 3 eV too narrow (against the measured gaps in Chen and Kaltsoyannis, J. Phys. Chem. C 126, 11426, 2022; Lukens et al., Chemical Science, 2023; and Itoh et al., Journal of Luminescence, 2009).", "With spin–orbit coupling a gap in r²SCAN+U is usually too narrow, so it needn't be nearer the real one than the gap without.", "r²SCAN+U can choose the wrong magnetic order, or give one to a crystal that really has none."], "caution": "Some of these results are doubtful; see the notes after them.", "values": {"curie_temperature_K": null}, "structure": {"cell": {"a": 7.533, "c": 6.126}, "sites": [["Cs", "2d", "1/3", "2/3", 0.2669], ["U", "1a", 0, 0, 0], ["Cl", "6i", 0.1673, 0.8327, 0.7597]], "relaxed_in": "r²SCAN+U (U = 1 eV on uranium)", "starting_structure": "a measured one from the Crystallography Open Database"}, "ground_state": {"method": "r²SCAN+U", "program": "dft", "energy_above_hull_meV_per_atom": 0, "magnetic_order": "ferromagnetic", "kind_of_order_is_decided_in_this_method": false}, "notes_on_the_results": {"notes": ["Because of the f moments of U, none of the figures below is given as a value.", "They are fitted to E = −Σ J e·e over pairs of unit vectors, so a positive J favours parallel spins. There are 2 couplings, out to 7.5 Å, which take in those of longer bonds. The fit misses the energies by 0.00 meV per spin, where those energies span 0.10 meV per spin. The spins are U 2.0 μB, by the orders' net moments. Spin–orbit coupling is left out, and the functional describes the f moments of U badly, so what follows may be far from the truth. One of the orders lies 0.10 meV per spin below the calculated order.", "The chief couplings in meV, each with the first atom's number of such neighbours: U–U −0.02 (2 at 6.13 Å), −0.01 (6 at 7.53 Å).", "All of one atom's couplings add up to: U −0.12 meV.", "Cooled in UppASD, the model ends in a spiral with a period of about 8.3 Å, 0.10 meV per spin below this order. In that state the U–U pairs at 6.13 Å that are parallel in this order have a mean cosine of −1.00, and the U–U pairs at 7.53 Å that are parallel in this order have a mean cosine of −0.50.", "In a classical Monte Carlo (UppASD) the cooled state orders at 0.18 K, against 0.33 K in mean field. That state isn't the collinear order that was calculated. The Curie–Weiss temperature is −0.47 K.", "The remaining notes are on the crystal's structure and ground state.", "The magnetic order is undecided, since the lowest states are too close to rank with confidence.", "The gap depends on the order: in r²SCAN+U and on the same k-points, another state, with opposed spins and no net moment, has a gap that is 0.09 eV wider."]}, "run_times": {"this_property": ["r²SCAN+U single point, 6 runs (18 atoms, 18 k-points, spin-polarised): 34 to 69 s each on 4 vCPUs (AMD EPYC), summing to 4.9 min.", "r²SCAN+U single point, 4 runs (36 atoms, spin-polarised): from 30 s (9 k-points) to 55 s (12 k-points) on 16 vCPUs (AMD EPYC), summing to 2.7 min.", "UppASD, classical Heisenberg Monte Carlo temperature scan with the model's ground state (1 spin and 4 couplings per cell, supercells of some thousands of spins): 30 s on 16 vCPUs (AMD EPYC).", "Together these used 71 vCPU-minutes."]}}